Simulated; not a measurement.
{"formula": "Mg4Ta2O9", "space_group": "P-3c1", "property": "relaxed structure and ground state", "method": {"name": "r²SCAN", "program": "ABINIT 10.8.3", "in_general": "The crystal is relaxed with density functional theory in ABINIT, a plane-wave PAW code, using r²SCAN, a meta-GGA functional, with spin. DFT starts from a learned potential's guess (PET-MAD or PET-OMat) where that lies near the starting structure, and from the starting structure too where the guess goes far. A few collinear magnetic orders are tried wherever a moment survives, and the relaxation keeps the starting symmetry unless such an order lowers it. All this is at 0 K, for perfectly ordered crystals, without zero-point energy, spin–orbit coupling, a Hubbard U or long-range dispersion forces. ABINIT's PAW files are the JTH set, which was made with PBE.", "caveats": ["With this program's PAW files, the formation energies of some oxides, nitrides and fluorides lay 0.04 to 0.07 eV per atom from another program's in tests."]}, "structure": {"cell": {"a": 5.161, "c": 14.049}, "sites": [["Mg", "4d", "1/3", "2/3", 0.0163], ["Mg", "4d", "1/3", "2/3", 0.3096], ["Ta", "4c", 0, 0, 0.1428], ["O", "6f", 0.2882, 0, 0.25], ["O", "12g", 0.0289, 0.3464, 0.9153]], "relaxed_in": "r²SCAN", "starting_structure": "a measured one from the Crystallography Open Database", "before_relaxation": {"space_group": "P-3c1", "cell": {"a": 5.165, "c": 14.046}, "sites": [["Mg", "4d", "1/3", "2/3", 0.0164], ["Mg", "4d", "1/3", "2/3", 0.3085], ["Ta", "4c", 0, 0, 0.1426], ["O", "6f", 0.29, 0, 0.25], ["O", "12g", 0.033, 0.351, 0.914]]}}, "values": {"volume_Å3_per_atom": 10.8, "density_g_per_cm3": 6.18, "formation_energy_eV_per_atom": -3.09, "band_gap_eV": 4.84, "least_direct_gap_eV": 4.84, "magnetic_order": "none"}, "measured": ["Measured at an unlisted temperature: a = 5.165 Å and c = 14.046 Å (Halle and Müller-Buschbaum, Zeitschrift für anorganische und allgemeine Chemie, 1988; COD 2002422). The relaxed volume is 0.1% smaller. In the measured cell, the relaxed fractional coordinates put every atom within 0.03 Å of its measured place."], "notes_on_the_results": {"notes": ["Relaxed Mg₄Ta₂O₉: space group P-3c1, 30 atoms in the primitive cell, 10.80 Å³ per atom, 6.18 g/cm³", "Neighbours: Mg1 has 6 O (3 at 2.07 and 3 at 2.15 Å) [MgO₆ octahedron, angles 81 to 100°]. Mg2 has 6 O (3 at 2.03 and 3 at 2.19 Å) [MgO₆ octahedron, angles 79 to 104°]. Ta has 6 O (3 at 1.90 and 3 at 2.12 Å) [TaO₆ octahedron, uneven bonds, angles 75 to 103°]. O1 has 2 Mg at 2.03 Å and 2 Ta at 2.12 Å. O2 has 1 Ta at 1.90 Å and 3 Mg (1 at 2.07, 1 at 2.15 and 1 at 2.19 Å). The shortest Mg–Mg distance is 2.90 Å, Ta–Ta 3.01 Å and Mg–Ta 3.05 Å.", "Formation energy: −3.090 eV per atom, from hcp Mg (space group P6_3/mmc), bcc Ta (space group Im-3m) and O₂ molecules.", "Magnetism: no moments survive from a start with parallel spins.", "Band gap (r²SCAN): 4.84 eV, direct, at Γ. The valence bands are as high at K, to within 0.01 eV."]}, "run_times": {"this_calculation": ["ABINIT, r²SCAN single point, 2 runs (30 atoms): 7.6 min (36 k-points, spin-polarised, light settings) and 9.6 min (72 k-points) on 16 vCPUs (AMD EPYC).", "The learned potential PET-OMat, finite-difference Hessian to precondition DFT's relaxation (30 atoms): 14 s on 4 vCPUs (AMD EPYC).", "ABINIT, r²SCAN relaxation (30 atoms, 36 k-points, 2 steps): 9.2 min on 16 vCPUs (AMD EPYC).", "ABINIT, r²SCAN single point with band energies (30 atoms, 36 k-points, bands at 65 k-points): 13 min on 16 vCPUs (AMD EPYC).", "Together these used 11 vCPU-hours."]}}